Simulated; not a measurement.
{"formula": "Mn2CoAl", "space_group": "F-43m", "property": "a calculation that gave no result", "of": {"calculation": "the Boltzmann equation for a magnet"}, "method": {"name": "An attempt at harmonic phonons and their coupling to each spin's electrons by linear response in PBEsol, without spin–orbit coupling, and then at the Boltzmann equation", "program": "dft"}, "notes": ["The remaining notes are on the crystal's structure and ground state.", "r²SCAN can give a metal moments that are too large, or that the real one lacks, and can choose the wrong order.", "r²SCAN's large moments on Mn made several metals' volumes over 5% too large in our tests."], "structure": {"cell": {"a": 5.837}, "sites": [["Mn", "4a", 0, 0, 0], ["Mn", "4c", 0.25, 0.25, 0.25], ["Co", "4b", 0.5, 0.5, 0.5], ["Al", "4d", 0.75, 0.75, 0.75]], "relaxed_in": "r²SCAN", "starting_structure": "a calculated one from the Materials Project"}, "ground_state": {"method": "r²SCAN", "program": "dft", "energy_above_hull_meV_per_atom": 0, "magnetic_order": "ferrimagnetic"}, "notes_on_the_results": {"notes": ["No value is given. PBEsol loses or turns 41% of its moments, so the response would be of another state than the ground state's. The calculation couldn't be completed. The run wasn't on the structure given, but on the one to which it relaxes again in PBEsol."]}, "run_times": {"this_calculation": ["PBEsol single point (4 atoms, 6×6×6 k-mesh, spin-polarised): 3 s on 4 vCPUs (Intel Xeon).", "PBEsol relaxation, 2 runs (4 atoms, spin-polarised): 24 s (9×9×9 k-mesh, 7 steps) and 51 s (17×17×17 k-mesh, 4 steps) on 4 vCPUs (AMD EPYC).", "PBEsol DFPT electron–phonon coupling with its ground state and Boltzmann resistivity, stopped by an error, 2 runs (4 atoms, spin-polarised): 3.2 min (9×9×9 k-mesh, 3×3×3 q-mesh) and 5.3 min (8×8×8 k-mesh, 4×4×4 q-mesh) on 16 vCPUs (AMD EPYC).", "Together these used 2.3 vCPU-hours."]}}